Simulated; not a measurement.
{"formula": "Ag3AsS4", "space_group": "Pmn2_1", "property": "relaxed structure and formation energy", "method": {"name": "r²SCAN", "program": "dft", "known_error": "On compounds other than oxides and halides in our tests, it missed measured formation enthalpies by 0.06 eV per atom and volumes by 1.6% on average. Its competing phases and elements may have used one too. Put on one zero, their energies agreed within 0.13 meV per atom in nine of ten, but about one magnetic run in fifty ended in another state."}, "notes": ["The hull is built from a list of measured and predicted phases of these elements, in the same method. Most of those were relaxed by a learned potential and then loosely by DFT, which in a few left the potential's cell as it was.", "In our tests the cohesive energies of 22 transition metals missed by 0.4 eV per atom on average, and a compound carries its elements' errors in proportion.", "A label such as Ag1 counts that element's sites, in the structure's order.", "The formation energy is relative to fcc Ag, black As (not its usual form) and orthorhombic S₈.", "Our list of phases has no other structure of this formula, so none was compared.", "r²SCAN puts Cu's and Ag's filled d levels too high, so such a compound's gap is typically 0.6 to 1.1 eV too narrow, and can close."], "values": {"formation_energy_eV_per_atom": -0.151, "energy_above_hull_meV_per_atom": 0, "cohesive_energy_eV_per_atom": 3.06, "band_gap_eV": 0.85, "gap_is_direct": true, "least_direct_gap_eV": 0.85, "density_g_per_cm3": 4.84, "volume_Å3_per_atom": 22.58, "magnetic_order": "none", "dimensions_of_bonding": 3, "is_polar": true, "nearest_neighbours_Å": {"As–S": 2.19, "Ag–S": 2.51}, "neighbours": {"Ag1": "4 S (1 at 2.55, 2 at 2.56 and 1 at 2.60 Å) [AgS₄ tetrahedron, angles 105 to 113°]", "Ag2": "4 S (1 at 2.51, 1 at 2.53 and 2 at 2.58 Å) [AgS₄ tetrahedron, angles 100 to 122°]", "As": "4 S (2 at 2.19 and 2 at 2.21 Å) [AsS₄ tetrahedron]", "S1": "1 As at 2.19 Å and 3 Ag (2 at 2.53 and 1 at 2.60 Å)", "S2": "1 As at 2.19 Å and 3 Ag (1 at 2.55 and 2 at 2.58 Å)", "S3": "1 As at 2.21 Å and 3 Ag (1 at 2.51, 1 at 2.56 and 1 at 2.58 Å)"}, "shortest_distances_of_other_pairs_Å": {"Ag–Ag": 3.64}, "lowest_mixture_of_other_formulas": [{"formula": "Ag3AsS3", "space_group": "C2/c", "share_of_atoms": 0.875, "formation_energy_eV_per_atom": -0.17, "structure_is_from": "the Materials Project"}, {"formula": "S", "share_of_atoms": 0.125}], "energy_above_that_mixture_meV_per_atom": -2}, "measured": ["Measured at an unlisted temperature: a = 7.801 Å, b = 6.973 Å and c = 6.567 Å (Oesterreische Akademie der Wissenschaften, Mathematich-Naturwissenschaftliche Klasse, Sitzungsberichte 130, 27, 1993; COD 1509825). The relaxed volume is 1.1% larger. In the measured cell, the relaxed fractional coordinates put every atom within 0.06 Å of its measured place.", "Measured: volume 22.33 Å³/atom (diffraction)."], "structure": {"cell": {"a": 7.817, "b": 6.987, "c": 6.615}, "sites": [["Ag", "2a", 0, 0.1495, 0], ["Ag", "4b", 0.2327, 0.3096, 0.46], ["As", "2a", 0, 0.8143, 0.4792], ["S", "2a", 0, 0.1029, 0.6101], ["S", "2a", 0, 0.8132, 0.1485], ["S", "4b", 0.2294, 0.6592, 0.5839]], "relaxed_in": "r²SCAN", "before_relaxation": {"source": "a measured one from the Crystallography Open Database", "space_group": "Pmn2_1", "cell": {"a": 7.801, "b": 6.973, "c": 6.567}, "sites": [["Ag", "2a", 0, 0.1487, 0], ["Ag", "4b", 0.2297, 0.3023, 0.4511], ["As", "2a", 0, 0.8096, 0.4711], ["S", "2a", 0, 0.0946, 0.6059], ["S", "2a", 0, 0.8121, 0.1419], ["S", "4b", 0.2276, 0.6549, 0.5749]]}}, "notes_on_the_results": {"notes": ["DFT reaches this structure both by itself and after a learned potential has taken the relaxation's first steps. No distortion of lower symmetry was looked for, except any that an order of spins or orbitals brings, so the crystal may be unstable against one.", "Through its 4 S, each Ag shares corners with 8 Ag (Ag–S–Ag 92 to 115°) and 4 As. Through its 4 S, As shares corners with 12 Ag.", "The relaxed crystal is itself among the listed phases, one from the Materials Project, and the Materials Project or the COD lists a sample in its space group.", "No moments survive from a start with parallel spins.", "The band gap is direct, at Γ."]}, "run_times": {"relaxation_and_ground_state": ["r²SCAN single point, 5 runs (16 atoms): from 23 s (128 k-points) to 46 s (120 k-points) on 4 vCPUs, summing to 2.8 min.", "r²SCAN relaxation, 2 runs (16 atoms): 38 s (36 k-points, 4 steps) and 3.8 min (54 k-points, 8 steps) on 4 vCPUs.", "r²SCAN single point with band energies, 2 runs (16 atoms, 72 k-points): 19 s (bands at 4 k-points) and 50 s (bands at 93 k-points) on 4 vCPUs (AMD EPYC 9R45).", "Together these used 34 vCPU-minutes."]}}